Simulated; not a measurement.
{"formula": "YSi3N5", "space_group": "P2_12_12_1", "property": "point defect", "of": {"defect": "N vacancy", "site": ["N", "4a", 0.183, 0.7045, 0.6994]}, "method": {"name": "DD-RSH-CAM supercell at one k-point, with the atoms held where r²SCAN left them after a search in PBEsol, and corrected for its size", "program": "VASP 6.6.1, with our DFT code for the band gap and the permittivities, and pydefect 0.10.1 for the correction", "known_error": "Seven anion vacancies' levels were 0.2 eV from measured ones on average."}, "notes": ["Only the nearest neighbours are listed, so longer bonds may be left out.", "The remaining notes are on the crystal's structure and ground state.", "The gap in r²SCAN is typically 20 to 30% too narrow, by our tests."], "caution": "Some of these results are doubtful; see the notes after them.", "values": {"host_band_gap_eV": 5.9, "stable_charges": [3, 1, -1, -3], "further_charges_may_be_stable": true, "transition_levels": [{"charges": "+3/+1", "above_valence_band_eV": 1.85, "below_conduction_band_eV": 4.05}, {"charges": "+1/-1", "above_valence_band_eV": 4.09, "below_conduction_band_eV": 1.81}, {"charges": "-1/-3", "above_valence_band_eV": 5.32, "below_conduction_band_eV": 0.58}]}, "structure": {"cell": {"a": 4.715, "b": 7.74, "c": 11.158}, "sites": [["Y", "4a", 0.0034, 0.0536, 0.3201], ["Si", "4a", 0.0039, 0.7914, 0.5824], ["Si", "4a", 0.0318, 0.6626, 0.8354], ["Si", "4a", 0.0412, 0.9634, 0.0399], ["N", "4a", 0.0782, 0.8431, 0.9163], ["N", "4a", 0.1812, 0.8819, 0.1693], ["N", "4a", 0.183, 0.7045, 0.6994], ["N", "4a", 0.2048, 0.4782, 0.9002], ["N", "4a", 0.2275, 0.1452, 0.9839]], "relaxed_in": "r²SCAN", "starting_structure": "a guess, made by putting other elements into another crystal's structure, and relaxing or resizing it with learned potentials"}, "ground_state": {"method": "r²SCAN", "program": "our DFT code", "energy_above_hull_meV_per_atom": 31, "magnetic_order": "none"}, "notes_on_the_results": {"notes": ["Charges from +3 to −3 were calculated, in a supercell of 72 atoms whose images lie 9.1 Å apart. There, at one mean-value k-point, away from Γ, VASP relaxed 22 defect structures with PBEsol, and then, with r²SCAN, the best at each charge that the defect held. A relaxation stops, often at its first step in the second functional, once it is predicted to gain under 4 meV more in the first or 8 meV in the second, and that gain is counted. One that runs out of steps may have up to 50 meV left. The size correction (after Kumagai and Oba) uses a static permittivity of 12.4 to 17.3 by axis. Of three sites it is on the one that is lowest at a charge of +3, by 0.45 and 0.66 eV in PBEsol. Its other charges were started only there, and on another site its levels may differ. Of the five sites that N has, only three were calculated.", "VASP then ran DD-RSH-CAM on seven of the defect's structures and on the perfect cell, with the atoms held. Those are the states that were stable in r²SCAN or might become so, and the hybrid hasn't tested any other charge. The valence-band top is the perfect cell's highest level, moved by r²SCAN's step from its k-point to the true top, and the gap of 5.9 eV is DD-RSH-CAM's by our DFT code. DD-RSH-CAM's share of exact exchange falls from 100% at short range to 21% at long range, which is the inverse of the crystal's electronic permittivity, and is half way between at 0.3 Å.", "As the Fermi level rises through the gap, the defect's charge seems to go from +3 to +1, then −1, then −3. (+3/+1) lies 1.85 eV above the valence-band top and 4.05 eV below the conduction-band bottom. It takes more than one electron at once (negative U), and there the charge +2 lies 0.63 eV higher. (+1/−1) lies 4.09 eV above the valence-band top and 1.81 eV below the conduction-band bottom. It takes more than one electron at once, but there the charge 0 lies 0.07 eV higher, so near that a negative U isn't shown. (−1/−3) lies 5.32 eV above the valence-band top and 0.58 eV below the conduction-band bottom. It takes more than one electron at once, but there the charge −2 lies 0.04 eV higher, so near that a negative U isn't shown.", "Counting from the valence-band top, the study from r²SCAN's energies, in HSE06's gap of 5.1 eV, has (+3/+1) at 1.22 eV; (+1/−1) at 3.62 eV; (−1/−2) at 4.84 eV; (−2/−3) at 4.90 eV. That puts (+3/+1) 3.92 eV, (+1/−1) 1.52 eV, (−1/−2) 0.31 eV and (−2/−3) 0.24 eV below HSE06's conduction-band bottom.", "At a charge of +3, one Si atom nearby moves 1.0 Å away from the site, and then has 4 N at 1.63 to 1.93 Å. At a charge of +1, its 2 nearest Si (at first 1.70 Å away) move about 0.1 Å inwards. At a charge of −1, its 2 nearest Si (at first 1.70 Å away) move by up to 0.1 Å outwards and 0.3 Å inwards. At a charge of −3, its 2 nearest Si (at first 1.70 Å away) move about 0.2 Å inwards.", "The study in r²SCAN has these doubts, which the hybrid hasn't tested. A separate search, for the crystal's doping limits, found this defect lower, with a formation energy at the valence-band top of 10.16 eV at a charge of −2 and 14.84 eV at −3, though perhaps on another site. So a stable charge or a level may be missing or wrong here.", "In the study in r²SCAN, the last electron at a charge of −3 is bound hardly more deeply, if at all, than one that traps itself in the perfect crystal, which gains 0.51 eV with its self-interaction avoided. So it may belong or pass to the host, and that charge may not be stable."]}, "run_times": {"this_property": ["Our DFT code, r²SCAN DFPT permittivity and Born charges with their ground state (36 atoms, 30 k-points, further k-points of its own for the field's response): 28 s on 16 vCPUs (AMD EPYC).", "Our DFT code, RPA@r²SCAN dielectric matrix at one q-point with its ground state (36 atoms, 2 k-points, 1,699 empty bands, 150 eV screening cutoff): 54 s on 16 vCPUs (AMD EPYC).", "Our DFT code, DD-RSH-CAM single point (36 atoms, 18 k-points): 1.7 min on 16 vCPUs (AMD EPYC).", "Our DFT code, DD-RSH-CAM's screened stand-in single point with band energies (36 atoms, 18 k-points, bands at 6 k-points): 3.8 min on 16 vCPUs (AMD EPYC).", "Our DFT code, r²SCAN single point (36 atoms, 30 k-points): 22 s on 4 vCPUs (AMD EPYC).", "Our DFT code, HSE06 single point with band energies (36 atoms, 18 k-points, bands at 6 k-points): 3.4 min on 16 vCPUs (AMD EPYC).", "Our DFT code, r²SCAN single point with band energies (36 atoms, 72 k-points, bands at 4 k-points): 16 s on 16 vCPUs (AMD EPYC).", "Our DFT code, r²SCAN DFPT Γ-point phonons, permittivity and Born charges with their ground state (36 atoms, 30 k-points, further k-points of its own for the field's response): 2.4 min on 16 vCPUs (AMD EPYC).", "pydefect, finite-size charge corrections, 31 runs: 2 to 3 s each on 4 vCPUs, summing to 74 s.", "Its runs, timed or not, include those on the perfect crystal, and the semilocal search for the defect's structures."]}}